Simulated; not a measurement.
{"formula": "SrSi7N10", "space_group": "Pc", "property": "point defect", "of": {"defect": "C on N's site", "site": ["N", "2a", 0.6319, 0.1298, 0.3006]}, "method": {"name": "HSE06 supercell at one k-point, with the atoms held where r²SCAN left them after a search in PBEsol, and corrected for its size", "program": "VASP 6.6.1, with our DFT code for the band gap and the permittivities, and pydefect 0.10.1 for the correction"}, "notes": ["Only the nearest neighbours are listed, so longer bonds may be left out.", "The remaining notes are on the crystal's structure and ground state.", "The gap in r²SCAN is typically 20 to 30% too narrow, by our tests."], "caution": "Some of these results are doubtful; see the notes after them.", "values": {"host_band_gap_eV": 5.32, "stable_charges": [3, 2, 1, 0, -1], "transition_levels": [{"charges": "+3/+2", "above_valence_band_eV": 0.81, "below_conduction_band_eV": 4.52}, {"charges": "+2/+1", "above_valence_band_eV": 0.9, "below_conduction_band_eV": 4.43}, {"charges": "+1/0", "above_valence_band_eV": 1.16, "below_conduction_band_eV": 4.16}, {"charges": "0/-1", "above_valence_band_eV": 1.65, "below_conduction_band_eV": 3.67}]}, "structure": {"cell": {"a": 6.835, "b": 6.729, "c": 9.61, "beta": 106.11}, "sites": [["Sr", "2a", 0.005, 0.0507, 0.0054], ["Si", "2a", 0.1015, 0.3761, 0.3556], ["Si", "2a", 0.2852, 0.3654, 0.6721], ["Si", "2a", 0.4121, 0.0258, 0.3372], ["Si", "2a", 0.467, 0.3708, 0.9773], ["Si", "2a", 0.5972, 0.0267, 0.649], ["Si", "2a", 0.6548, 0.3805, 0.2811], ["Si", "2a", 0.8419, 0.395, 0.5913], ["N", "2a", 0.0635, 0.3821, 0.532], ["N", "2a", 0.2037, 0.156, 0.3335], ["N", "2a", 0.2471, 0.416, 0.8405], ["N", "2a", 0.3827, 0.1317, 0.6879], ["N", "2a", 0.4524, 0.4619, 0.1411], ["N", "2a", 0.5043, 0.1175, 0.9931], ["N", "2a", 0.6319, 0.1298, 0.3006], ["N", "2a", 0.6644, 0.4986, 0.4406], ["N", "2a", 0.7952, 0.1659, 0.6437], ["N", "2a", 0.872, 0.422, 0.2263]], "relaxed_in": "r²SCAN", "starting_structure": "a calculated one from the Materials Project"}, "ground_state": {"method": "r²SCAN", "program": "our DFT code", "energy_above_hull_meV_per_atom": 16, "magnetic_order": "none"}, "notes_on_the_results": {"notes": ["Charges from +3 to −1 were calculated, in a supercell of 72 atoms whose images lie 9.6 Å apart. There, at one mean-value k-point, away from Γ, VASP relaxed 18 defect structures with PBEsol, and then, with r²SCAN, the best at each charge that the defect held. A relaxation stops, often at its first step in the second functional, once it is predicted to gain under 4 meV more in the first or 8 meV in the second, and that gain is counted. One that runs out of steps may have up to 50 meV left. The size correction (after Kumagai and Oba) uses a static permittivity of 9 to 25 by axis. Of three sites it is on the one that is lowest at a charge of −1, by 0.04 and 0.32 eV in PBEsol. Its other charges were started only there, and on another site its levels may differ. Of the ten sites that N has, only three were calculated.", "VASP then ran HSE06 on five of the defect's structures and on the perfect cell, with the atoms held. Those are the states that were stable in r²SCAN or might become so, and the hybrid hasn't tested any other charge. The valence-band top is the perfect cell's highest level, moved by r²SCAN's step from its k-point to the true top, and the gap of 5.3 eV is HSE06's by our DFT code.", "As the Fermi level rises through the gap, the defect's charge goes from +3 to +2, then +1, then 0, then −1. (+3/+2) lies 0.81 eV above the valence-band top and 4.52 eV below the conduction-band bottom. (+2/+1) lies 0.90 eV above the valence-band top and 4.43 eV below the conduction-band bottom. (+1/0) lies 1.16 eV above the valence-band top and 4.16 eV below the conduction-band bottom. (0/−1) lies 1.65 eV above the valence-band top and 3.67 eV below the conduction-band bottom.", "Counting from the valence-band top, the study from r²SCAN's energies, in the same gap, has (+3/+2) at 0.77 eV; (+2/+1) at 0.96 eV; (+1/0) at 0.99 eV; (0/−1) at 1.78 eV.", "At a charge of −1, it has 3 Si at 1.74 to 1.81 Å, where N had 3 Si at 1.71 to 1.78 Å. At a charge of 0, with one unpaired electron and 68% of the atoms' spin on one C, it has 3 Si at 1.78 to 1.84 Å, where N had 3 Si at 1.71 to 1.78 Å. At a charge of +1, it has 1 N at 1.66 Å and 2 Si at 1.85 to 1.88 Å, where N had 3 Si at 1.71 to 1.78 Å (of which 1 Si is now 2.14 Å away), and lies 0.6 Å off the site, and one N atom has moved 1.0 Å towards the defect's site. At a charge of +2, with one unpaired electron and 74% of the atoms' spin on one C and one N, it has 1 N at 1.46 Å and 2 Si at 1.87 Å, where N had 3 Si at 1.71 to 1.78 Å (of which 1 Si is now 2.79 Å away), and lies 0.9 Å off the site, and one N atom has moved 1.0 Å towards the defect's site. At a charge of +3, it has 1 N at 1.34 Å and 1 Si at 1.90 Å, where N had 3 Si at 1.71 to 1.78 Å (of which 2 Si are now 1.92 to 3.16 Å away), and lies 1.0 Å off the site, and one N atom has moved 1.1 Å towards the defect's site.", "At a charge of +3, HSE06 leaves a force of 0.8 eV/Å, net of any in the perfect cell, on an atom, so that state might gain up to some tenths of an eV by relaxing.", "The charge +2 is stable by only 0.04 eV, which is within this method's error, so it may not be stable at all. HSE06 often makes so wide a gap too narrow, by a few tenths of an eV or, in the widest, by over 2 eV, so levels may lie further from one edge or both than is given, and one just inside the true gap may be missed."], "on_the_method": {"known_error": "Only two deep acceptors' levels were checked, which were 0.06 and 0.13 eV deeper than measured."}}, "run_times": {"this_property": ["Our DFT code, r²SCAN single point (36 atoms, 24 k-points): 22 s on 4 vCPUs (AMD EPYC).", "Our DFT code, HSE06 single point with band energies (36 atoms, 12 k-points, bands at 1 k-point): 1.8 min on 16 vCPUs (AMD EPYC).", "Our DFT code, r²SCAN single point with band energies (36 atoms, 48 k-points, bands at 4 k-points): 13 s on 16 vCPUs (AMD EPYC).", "Our DFT code, r²SCAN DFPT Γ-point phonons, permittivity and Born charges with their ground state (36 atoms, 24 k-points, further k-points of its own for the field's response): 1.7 min on 16 vCPUs (AMD EPYC).", "pydefect, finite-size charge corrections, 23 runs: 2 to 4 s each on 4 vCPUs (AMD EPYC), summing to 67 s.", "Its runs, timed or not, include those on the perfect crystal, and the semilocal search for the defect's structures."]}}